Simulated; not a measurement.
{"formula": "MgIn8Sn2", "space_group": "P4/mmm", "property": "electric field gradients and quadrupole couplings", "method": {"name": "r²SCAN", "program": "dft", "known_error": "In our tests on 74 crystals, 83 quadrupole couplings of various elements lay typically 10% from the measured ones, and within 25% four times in five, though small ones can be far off."}, "notes": ["Spin–orbit coupling is left out, which can move the gradients at and beside In and Sn. In our tests it moved some heavy elements' by next to nothing, and Bi's in Bi₂Se₃ by over half.", "The remaining notes are on the crystal's structure and ground state.", "r²SCAN puts grey tin, the reference for Sn, about 0.1 eV per atom too far below white tin, the metal (against the real difference in Mehl et al., arXiv:2010.07168). So a metal's formation energy can be about 0.1 eV too high for each Sn atom, as our fit to measured intermetallics also finds, with a wide scatter. That changes its energy above the hull only where elemental Sn is a competing phase."], "caution": "Some of these results are doubtful; see the notes after them.", "values": {"sites": null}, "structure": {"cell": {"a": 5.244, "c": 10.822}, "sites": [["Mg", "1a", 0, 0, 0], ["In", "2e", 0, 0.5, 0.5], ["In", "2h", 0.5, 0.5, 0.3194], ["In", "4i", 0, 0.5, 0.1437], ["Sn", "2g", 0, 0, 0.3094]], "relaxed_in": "r²SCAN", "starting_structure": "a calculated one from the Alexandria database"}, "ground_state": {"method": "r²SCAN", "program": "dft", "energy_above_hull_meV_per_atom": 95, "magnetic_order": "none"}, "notes_on_the_results": {"notes": ["The gradients are for atoms at rest. Vzz is the tensor's principal value of largest size, in 10²¹ V/m², and η its asymmetry. C_Q is the size of eQVzz/h, for ¹¹⁵In, which has spin 9/2 and Q = +772 mb (Stone, IAEA, INDC(NDS)-0833, 2021). A site's number counts its element's sites in the structure's order. None is given as a value, since a gradient at In didn't settle.", "The gradient at In1 didn't settle, since its Vzz of about +2.29 changes by 1.11 on a coarser mesh of k-points.", "At In2, Vzz = −3.48 along c and η = 0, so ¹¹⁵In has C_Q = 65.0 MHz and its highest NQR line at 10.8 MHz. A coarser mesh of k-points changes it by 5%.", "At In3, Vzz = +9.19 at right angles to c and η = 0.05, so ¹¹⁵In has C_Q = 172 MHz and its highest NQR line at 28.6 MHz. A coarser mesh of k-points changes it by 6%.", "By Löwdin's projections, In2's p orbital along the axis of Vzz holds 0.60 electrons, and the two across it 0.55 each on average; In3's p orbital along the axis of Vzz holds 0.53 electrons, and the two across it 0.70 each on average. These counts move charge from anions to cations, so they compare only between sites with like neighbours, and to about 0.03 electron. In our tests an imbalance of under 0.2 electron followed the gradient poorly.", "Vzz at other sites: Mg +0.26, Sn −3.60.", "At another element's site that isn't called unsure, a coarser mesh of k-points may change the gradient by up to a quarter, or by 0.04 × 10²¹ V/m² where it is small."]}, "run_times": {"this_property": ["r²SCAN single point with electric field gradients (11 atoms, 576 k-points): 10 s on 16 vCPUs (AMD EPYC).", "r²SCAN single point with electric field gradients (11 atoms, 294 k-points): 16 s on 4 vCPUs (Intel Xeon).", "r²SCAN single point (11 atoms, 294 k-points): 26 s on 4 vCPUs (Intel Xeon).", "Together these used 5.5 vCPU-minutes."]}}